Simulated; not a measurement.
{"material": "amorphous SiO₂/largely crystalline HfO₂ with an oxide layer of 75% Yb and 25% Sr", "family": "dipole layers between amorphous silica and largely crystalline hafnia", "design": {"dopant": "Yb", "codopant": "Sr", "share": 25}, "added_cations_1e14_per_cm2": {"Sr": 1.81, "Yb": 5.44}, "method": "Learned potentials made this structure. NEP89 quenched the two films, and PET-MAD relaxed them, and then, with every mass set to 25 u, melted the middle of the stack at 5000 K, held it at 3200 K for 4.5 ps, cooled it to 1400 K in 9 ps and then to 100 K, and relaxed it. r²SCAN in VASP at 420 eV (PAW, Γ point, dipole correction) then relaxed it for up to 12 steps, towards 0.12 eV/Å. Atoms tagged 0 stayed where the potentials put them, and those tagged 2 moved as one body. A threshold shift is the vacuum step of a blank, which is the same stack with a layer of HfO₂, less this stack's. The learned potential is poor for open 4f shells, so it melted Lu in place of Yb, and only the DFT relaxation tells the two apart. There Yb is trivalent, with its 4f electrons held in the core, so their levels are left out of the gap. Our DFT code has no PAW file of Eu, Gd or Yb with 4f in the core, so VASP calculated these cells. The undoped ones are our DFT code's.", "check_against_measurements": "This method missed its check: for six elements, differences between mean shifts were 0.32 V off, where 0.25 was allowed and predicting no change gives 0.44. That supports a large change's direction, and not its size. The other quantities are unchecked. Measured with Sr alone, in other stacks: the most negative of five caps of unknown dose (Kirsch et al., Applied Physics Letters, 2008), whose shifts were 0.25 to 0.6 V in size (Sivasubramani et al., VLSI Symposium 2007). No measured shift was compared for Yb.", "limits": "There is no silicon channel, gate metal or fixed charge, and the layer was put at the interface by hand. The potentials have no explicit long-range electrostatics. PET-MAD's energies favour large dipoles more than r²SCAN's do, so it probably exaggerates differences between layers. The slab's free faces can set its gap. The melt's height is fixed by an assumed volume for each oxide, which the added thickness mostly repeats.", "note": "This is one small glass. Its step scatters from glass to glass by 0.6 to 1.2 V, depending on the layer, so only the mean of many is a prediction. A state's shares are of its weight inside VASP's PAW spheres, and another division would give other shares.", "zero_of_the_shifts": "The blank only adds HfO₂ to HfO₂, which should shift nothing, yet its vacuum step lies 0.26 ± 0.05 V from that of the stack with no layer, for an unknown cause. So the zero of these shifts is unsure by about that much, and those from the blank were mostly more negative than the measured ones.", "threshold_shift_of_all_cells_V": {"mean": -0.468, "standard_error": 0.078, "cells": 127, "mean_from_the_stack_with_no_layer": -0.205}, "r2SCAN": {"vacuum_step_hafnia_less_silica_eV": -0.888, "slab_gap_eV": 4.542, "highest_filled_state_shares": {"O": 0.95, "Si": 0.0, "Hf": 0.05, "Yb": 0.0, "Sr": 0.0}, "lowest_empty_state_shares": {"O": 0.32, "Si": 0.07, "Hf": 0.36, "Yb": 0.21, "Sr": 0.04}, "threshold_shift_V": -1.008, "largest_force_left_eV_per_angstrom": 0.177, "dopants": {"Sr": {"effective_coordination_number": 4.39, "oxygen_bond_angstrom": 2.539, "share_of_its_oxygens_on_Si": 0.64, "share_of_its_oxygens_on_Hf": 0.18}, "Yb": {"effective_coordination_number": 4.86, "oxygen_bond_angstrom": 2.186, "share_of_its_oxygens_on_Si": 0.6, "share_of_its_oxygens_on_Hf": 0.36}}, "Si_O_Si_bridges": 43, "oxygens_on_one_Si": 11, "O_O_bonds": 0}, "structure_from_the_learned_potentials": {"cell_angstrom": [10.5, 10.5, 29.0], "elements": "O O O O Si Si O Si Si Si Si O O Si O O O O Si O O O Si O O O Si Si O Si Si Si Si O O O O Si O O O Si O Si O O O O Si O O O O O O Si Si O Si O O O O O Si O O O O Si O O Hf O O O O O O O O O O O O O O Hf O Hf O Hf O O Hf O O O O O Hf Hf O Hf O O O O O Hf O Hf Hf Hf O Hf O Hf O Hf O O O O O O Hf Hf Hf O Hf O O O Hf Hf Hf O O O O Hf Hf O O Yb Sr Yb O Sr O Yb O O O O Yb O Yb O Yb O O", "tags": "1110011010111111010010010010010001010111011110111000001101001110101001011121111211222112221122121211212122222221122212121212111222121121211211121111111111111111111", "positions_angstrom": [[1.952, 3.182, 10.553], [10.075, 8.816, 14.615], [8.876, 8.064, 12.295], [1.158, 9.436, 7.267], [10.282, 9.322, 8.073], [7.79, 6.83, 12.085], [6.257, 2.919, 16.63], [3.871, 9.848, 6.581], [2.91, 2.944, 11.849], [7.702, 5.45, 6.532], [3.681, 0.242, 9.474], [4.542, 6.934, 11.037], [1.072, 5.461, 11.249], [7.751, 1.281, 13.348], [3.995, 8.735, 12.87], [8.505, 5.333, 12.247], [6.388, 6.367, 6.333], [4.245, 2.167, 11.607], [8.786, 3.986, 8.925], [4.925, 8.612, 6.411], [10.317, 4.376, 9.261], [4.45, 1.598, 8.902], [5.206, 7.167, 7.094], [2.316, 8.329, 10.761], [5.641, 7.363, 8.659], [8.546, 9.056, 5.493], [1.58, 5.28, 12.792], [4.771, 2.083, 7.389], [7.656, 3.997, 5.798], [1.276, 4.525, 9.912], [1.164, 9.407, 5.655], [3.706, 4.853, 7.989], [9.131, 0.048, 5.896], [4.879, 5.019, 9.199], [3.899, 6.18, 7.054], [8.025, 3.567, 10.234], [9.299, 10.493, 7.526], [7.594, 4.028, 11.715], [8.193, 4.501, 15.427], [6.495, 0.362, 13.029], [9.624, 7.906, 7.612], [1.256, 9.572, 10.71], [1.596, 6.65, 13.574], [1.468, 2.774, 14.393], [4.499, 9.795, 10.595], [0.422, 7.996, 5.247], [2.212, 0.353, 10.251], [7.084, 6.734, 10.594], [5.627, 6.334, 9.908], [3.931, 3.467, 7.157], [6.352, 2.299, 7.257], [4.395, 0.877, 6.346], [0.125, 0.099, 5.189], [2.744, 9.601, 5.396], [1.641, 5.974, 16.35], [3.846, 8.394, 11.316], [9.46, 7.758, 5.977], [7.917, 2.655, 12.526], [7.792, 2.586, 6.603], [8.871, 6.288, 5.756], [6.675, 7.018, 13.244], [6.084, 4.533, 11.682], [7.806, 1.872, 14.894], [8.246, 1.367, 5.614], [7.08, 3.395, 15.305], [8.867, 2.793, 7.814], [2.133, 2.08, 13.03], [2.251, 5.004, 8.688], [7.91, 5.144, 8.138], [9.756, 9.225, 13.094], [3.472, 9.816, 8.169], [0.061, 9.373, 9.648], [1.772, 2.512, 18.617], [6.038, 0.626, 18.184], [1.384, 9.484, 23.808], [4.279, 0.147, 14.832], [0.543, 4.116, 18.154], [8.122, 4.261, 18.325], [0.304, 5.938, 19.875], [6.626, 5.985, 23.811], [3.084, 9.535, 20.027], [5.452, 4.946, 17.926], [1.698, 7.733, 21.991], [9.441, 9.488, 23.758], [9.438, 5.993, 23.765], [5.592, 9.446, 19.894], [0.354, 2.438, 20.03], [5.478, 0.736, 23.379], [4.228, 4.243, 21.798], [8.07, 5.989, 22.289], [8.396, 7.554, 18.165], [4.485, 7.761, 19.65], [4.228, 0.736, 21.793], [6.954, 4.238, 21.995], [7.029, 6.042, 18.605], [6.953, 0.737, 21.995], [3.06, 5.939, 20.089], [4.184, 5.996, 23.756], [7.678, 9.562, 16.329], [3.271, 0.962, 18.032], [5.482, 4.237, 23.382], [4.558, 0.724, 19.633], [6.952, 7.737, 21.997], [4.44, 4.363, 19.665], [1.701, 0.736, 21.991], [9.48, 0.737, 21.805], [9.44, 2.487, 23.76], [6.627, 9.487, 23.811], [1.699, 4.24, 21.985], [2.816, 9.485, 22.275], [4.185, 9.488, 23.748], [9.766, 0.717, 19.662], [1.793, 9.332, 18.395], [0.236, 0.735, 23.386], [9.48, 4.24, 21.806], [5.478, 7.736, 23.383], [0.579, 7.713, 18.128], [0.236, 4.236, 23.386], [3.117, 7.648, 18.146], [0.234, 7.734, 23.389], [8.646, 0.966, 17.932], [1.382, 5.982, 23.809], [8.335, 9.534, 19.992], [1.383, 2.489, 23.802], [5.655, 6.073, 20.103], [3.085, 2.51, 20.156], [7.134, 2.366, 18.378], [2.819, 5.987, 22.278], [8.068, 9.487, 22.287], [4.186, 2.488, 23.747], [9.648, 4.205, 19.694], [6.627, 2.487, 23.806], [5.886, 7.754, 18.028], [0.752, 0.741, 18.045], [8.07, 2.487, 22.285], [9.723, 7.701, 19.684], [2.817, 2.488, 22.273], [5.584, 2.619, 19.672], [8.337, 2.399, 20.136], [9.481, 7.734, 21.805], [0.346, 9.477, 19.885], [1.728, 5.943, 18.372], [7.12, 9.377, 18.291], [4.228, 7.736, 21.795], [8.336, 5.987, 20.207], [2.539, 7.488, 15.32], [5.968, 8.788, 14.855], [5.078, 5.557, 13.205], [3.076, 4.143, 18.103], [9.887, 6.078, 15.316], [4.318, 6.316, 15.126], [2.746, 0.761, 15.969], [0.624, 1.613, 15.136], [2.007, 9.35, 16.327], [0.792, 4.171, 13.786], [2.72, 3.019, 15.431], [9.368, 0.239, 15.839], [5.763, 3.936, 14.452], [4.459, 0.438, 12.8], [3.069, 4.496, 12.559], [4.33, 4.387, 16.206], [9.002, 0.209, 13.379], [0.532, 9.664, 12.155]]}, "structure_after_r2SCAN": {"cell_angstrom": [10.5, 10.5, 29.0], "elements": "O O O O Si Si O Si Si Si Si O O Si O O O O Si O O O Si O O O Si Si O Si Si Si Si O O O O Si O O O Si O Si O O O O Si O O O O O O Si Si O Si O O O O O Si O O O O Si O O Hf O O O O O O O O O O O O O O Hf O Hf O Hf O O Hf O O O O O Hf Hf O Hf O O O O O Hf O Hf Hf Hf O Hf O Hf O Hf O O O O O O Hf Hf Hf O Hf O O O Hf Hf Hf O O O O Hf Hf O O Yb Sr Yb O Sr O Yb O O O O Yb O Yb O Yb O O", "tags": "1110011010111111010010010010010001010111011110111000001101001110101001011121111211222112221122121211212122222221122212121212111222121121211211121111111111111111111", "positions_angstrom": [[1.89, 3.244, 10.554], [9.827, 9.097, 14.554], [8.863, 8.193, 12.242], [1.158, 9.436, 7.267], [10.282, 9.322, 8.073], [7.754, 6.996, 12.021], [6.048, 3.018, 16.415], [3.871, 9.848, 6.581], [2.858, 3.044, 11.839], [7.702, 5.45, 6.532], [3.674, 0.256, 9.456], [4.519, 6.958, 11.005], [1.031, 5.584, 11.166], [7.58, 1.393, 13.226], [3.973, 8.741, 12.83], [8.414, 5.453, 12.202], [6.388, 6.367, 6.333], [4.217, 2.295, 11.625], [8.786, 3.986, 8.925], [4.925, 8.612, 6.411], [10.301, 4.398, 9.24], [4.45, 1.598, 8.902], [5.206, 7.167, 7.094], [2.298, 8.371, 10.73], [5.641, 7.363, 8.659], [8.546, 9.056, 5.493], [1.497, 5.405, 12.714], [4.771, 2.083, 7.389], [7.656, 3.997, 5.798], [1.248, 4.584, 9.885], [1.164, 9.407, 5.655], [3.706, 4.853, 7.989], [9.131, 0.048, 5.896], [4.879, 5.016, 9.15], [3.899, 6.18, 7.054], [8.017, 3.598, 10.235], [9.299, 10.493, 7.526], [7.471, 4.203, 11.617], [8.027, 4.614, 15.277], [6.341, 0.412, 13.021], [9.624, 7.906, 7.612], [1.246, 9.62, 10.707], [1.506, 6.767, 13.512], [1.274, 2.89, 14.275], [4.49, 9.827, 10.582], [0.422, 7.996, 5.247], [2.219, 0.397, 10.256], [7.116, 6.981, 10.528], [5.676, 6.284, 9.946], [3.931, 3.467, 7.157], [6.352, 2.299, 7.257], [4.395, 0.877, 6.346], [0.125, 0.099, 5.189], [2.744, 9.601, 5.396], [1.326, 6.07, 16.189], [3.834, 8.414, 11.268], [9.46, 7.758, 5.977], [7.524, 2.832, 12.481], [7.792, 2.586, 6.603], [8.871, 6.288, 5.756], [6.638, 7.131, 13.197], [6.016, 4.905, 11.364], [7.69, 1.973, 14.775], [8.246, 1.367, 5.614], [6.926, 3.5, 15.118], [8.867, 2.793, 7.814], [2.043, 2.165, 12.982], [2.251, 5.004, 8.688], [7.91, 5.144, 8.138], [9.651, 9.443, 12.999], [3.472, 9.816, 8.169], [0.055, 9.413, 9.646], [1.509, 2.6, 18.412], [5.794, 0.732, 18.036], [1.118, 9.575, 23.591], [4.073, 0.17, 14.749], [0.287, 4.198, 17.982], [7.856, 4.36, 18.157], [0.028, 6.019, 19.678], [6.361, 6.076, 23.594], [2.815, 9.595, 19.814], [5.222, 4.994, 17.775], [1.433, 7.824, 21.774], [9.176, 9.579, 23.542], [9.173, 6.084, 23.549], [5.308, 9.523, 19.69], [0.089, 2.519, 19.81], [5.214, 0.827, 23.163], [3.963, 4.334, 21.581], [7.805, 6.08, 22.072], [8.128, 7.655, 18.012], [4.206, 7.843, 19.429], [3.963, 0.827, 21.576], [6.689, 4.329, 21.778], [6.77, 6.136, 18.436], [6.688, 0.828, 21.778], [2.791, 6.051, 19.87], [3.919, 6.087, 23.539], [7.491, 9.716, 16.249], [2.999, 1.033, 17.858], [5.217, 4.328, 23.166], [4.295, 0.815, 19.44], [6.687, 7.828, 21.781], [4.172, 4.456, 19.476], [1.436, 0.827, 21.774], [9.215, 0.828, 21.588], [9.175, 2.578, 23.543], [6.362, 9.578, 23.594], [1.434, 4.33, 21.769], [2.551, 9.576, 22.058], [3.92, 9.579, 23.531], [9.494, 0.821, 19.48], [1.516, 9.418, 18.208], [-0.029, 0.826, 23.169], [9.214, 4.33, 21.589], [5.213, 7.828, 23.167], [0.337, 7.794, 17.982], [-0.029, 4.327, 23.17], [2.871, 7.723, 17.866], [-0.032, 7.825, 23.172], [8.392, 1.151, 17.781], [1.117, 6.073, 23.592], [8.068, 9.647, 19.808], [1.118, 2.58, 23.585], [5.376, 6.175, 19.909], [2.804, 2.595, 19.95], [6.86, 2.483, 18.213], [2.554, 6.078, 22.061], [7.803, 9.578, 22.07], [3.92, 2.579, 23.53], [9.384, 4.293, 19.498], [6.362, 2.578, 23.59], [5.624, 7.841, 17.828], [0.461, 0.817, 17.8], [7.805, 2.578, 22.069], [9.467, 7.79, 19.497], [2.552, 2.58, 22.056], [5.295, 2.716, 19.481], [8.06, 2.504, 19.951], [9.216, 7.825, 21.588], [0.07, 9.588, 19.674], [1.446, 6.001, 18.191], [6.85, 9.46, 18.146], [3.963, 7.826, 21.578], [8.075, 6.08, 20.012], [2.411, 7.562, 15.34], [5.827, 8.883, 14.784], [4.956, 5.762, 13.106], [2.824, 4.226, 17.916], [9.652, 6.265, 15.013], [4.164, 6.352, 15.031], [2.498, 0.835, 15.792], [0.38, 1.747, 14.97], [1.728, 9.454, 16.168], [0.641, 4.279, 13.623], [2.49, 3.112, 15.358], [9.199, 0.434, 15.822], [5.641, 4.057, 14.218], [4.311, 0.493, 12.731], [2.985, 4.603, 12.537], [4.18, 4.412, 16.043], [8.895, 0.434, 13.05], [0.53, 9.759, 12.15]]}, "run_times": ["melt and quench of 2 cells with the learned potential PET-MAD, 64 runs (163 atoms): 2,283 to 5,986 s each on 4 vCPUs (AMD EPYC, Intel Xeon).", "r²SCAN relaxation in VASP, 127 runs (163 atoms): 1,312 to 5,011 s each on 16 vCPUs (AMD EPYC, Intel Xeon).", "HSE06 single point in VASP, 4 runs (163 atoms): 970 to 1,998 s each on 16 vCPUs (AMD EPYC)."]}